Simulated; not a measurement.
{"formula": "MnGaB", "space_group": "Cmmm", "property": "electric field gradients and quadrupole couplings", "method": {"name": "r²SCAN", "program": "dft", "known_error": "In our tests on 74 crystals, none a known magnet or with a U, 83 quadrupole couplings lay typically 10% from the measured ones, but small ones can be far off, and in four salts with nearly degenerate d orbitals Fe's Mössbauer splittings were mostly 1.6 to 3 times too large."}, "notes": ["The gradients are for atoms at rest. Vzz is the tensor's principal value of largest size. A coupling is the size of eQVzz/h, for the isotope's tabulated quadrupole moment Q (Stone, IAEA, INDC(NDS)-0833, 2021).", "The gradients are those of the magnetic state, whose order, uneven filling of the orbitals or slight distortion can give a site a gradient or an asymmetry that the structure's symmetry forbids. Where it makes a site's atoms differ, the largest is given. An NQR line leaves out the hyperfine field of that order, which would split it.", "The remaining notes are on the crystal's structure and ground state.", "r²SCAN can give a metal moments that are too large, or that the real one lacks, and can choose the wrong order."], "caution": "Some of these results are doubtful; see the notes after them.", "values": {"sites": {"Mn": {"Vzz_1e21_V_per_m2": 2.84, "asymmetry": 0.58, "isotope": "55Mn", "quadrupole_coupling_size_MHz": 22.6, "highest_NQR_line_MHz": 6.42}, "Ga": {"Vzz_1e21_V_per_m2": -5.97, "asymmetry": 0.11, "Vzz_axis": "along b (along its bonds to B and Ga)", "isotope": "69Ga", "quadrupole_coupling_size_MHz": 24.7, "highest_NQR_line_MHz": 12.4}, "B": {"Vzz_1e21_V_per_m2": 0.57, "asymmetry": 0.87, "isotope": "11B", "quadrupole_coupling_size_MHz": 0.563, "highest_NQR_line_MHz": 0.315}}}, "structure": {"cell": {"a": 2.922, "b": 16.397, "c": 2.922}, "sites": [["Mn", "4i", 0, 0.1788, 0], ["Ga", "4j", 0, 0.4239, 0.5], ["B", "4j", 0, 0.2781, 0.5]], "relaxed_in": "r²SCAN", "starting_structure": "a calculated one from the Alexandria database"}, "ground_state": {"method": "r²SCAN", "program": "dft", "energy_above_hull_meV_per_atom": 86, "magnetic_order": "antiferromagnetic"}, "notes_on_the_results": {"notes": ["By Löwdin's projections, Ga's p orbital along the axis of Vzz holds 0.75 electrons, and the two across it 0.69 each on average. These counts move charge from anions to cations, so they compare only between sites with like neighbours, and to about 0.03 electron. In our tests an imbalance of under 0.2 electron followed the gradient poorly.", "At Mn and B, a coarser mesh of k-points may change the gradient by up to a quarter, or by 0.04 × 10²¹ V/m² where it is small.", "Where the asymmetry is near 1, Vzz's sign and axis say little.", "The remaining notes are on the crystal's structure and ground state.", "Against the structure on which the magnetic orders were first compared, the lowest one's relaxation strains the crystal by up to 2.1%."]}, "run_times": {"this_property": ["r²SCAN single point with electric field gradients, 2 runs (12 atoms, spin-polarised): 25 s (576 k-points) and 47 s (1,326 k-points) on 16 vCPUs (AMD EPYC).", "r²SCAN single point (12 atoms, 576 k-points, spin-polarised): 36 s on 16 vCPUs (AMD EPYC).", "Together these used 29 vCPU-minutes."]}}